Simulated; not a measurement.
{"formula": "PuVF6", "space_group": "P-1", "property": "band gap", "method": {"name": "HSE06, without phonons or spin–orbit coupling", "program": "dft", "known_error": "We have no test on such magnets, and in our tests on four magnetic dioxides of actinides HSE06 missed the measured gap by 0.3 eV on average."}, "notes": ["The least direct gap is taken within one spin.", "HSE06's band edges were sought on its k-mesh, at points where the ground state's bands lie at or near their edges, and where its own levels pointed to a narrower gap. So a place that symmetry doesn't fix is usually taken from those bands, and is only rough.", "HSE06 can hold up moments and open a false gap in a compound that is really a metal, as many with one d electron or a mixed valence are.", "Excitations within a partly filled d shell can absorb light far below this gap.", "HSE06 with spin–orbit coupling isn't set up here for magnets.", "Spin–orbit coupling, which is left out, splits a partly filled f shell, and may change this gap markedly.", "Coordinates of k are in the reciprocal axes of the conventional cell.", "The remaining notes are on the crystal's structure and ground state.", "A partly filled 5f shell has several states in r²SCAN, and a calculation can end in one that is up to 0.1 eV per atom above the lowest, with another gap and another ranking of the magnetic orders. An order of the 5f electrons can distort a crystal far more here than it really does: in our tests it strained a cubic one by 3.5%.", "r²SCAN puts the filled 5f levels of plutonium too high and the empty ones too low, so the real gap may be much wider than r²SCAN's, as it was by 1.5 to 2 eV in our tests of three dioxides.", "The ground state's two gaps alone don't show whether spin–orbit coupling has inverted the bands.", "r²SCAN+U can choose the wrong magnetic order, or give one to a crystal that really has none."], "caution": "The crystal's structure or ground state is in some doubt; see the notes after the results.", "structure": {"cell": {"a": 4.328, "b": 5.17, "c": 5.419, "alpha": 74.97, "beta": 70.42, "gamma": 82.96}, "sites": [["Pu", "1a", 0, 0, 0], ["V", "1h", 0.5, 0.5, 0.5], ["F", "2i", 0.1738, 0.2574, 0.5506], ["F", "2i", 0.2044, 0.6727, 0.768], ["F", "2i", 0.4535, 0.7827, 0.1743]], "relaxed_in": "r²SCAN+U (U = 1 eV on V)", "starting_structure": "a calculated one from the Alexandria database"}, "values": {"band_gap_eV": 2.7, "gap_type": "indirect", "valence_top_at": "zone-boundary point k = (0.5, 0.5, 0.5)", "conduction_bottom_at": "zone-boundary point k = (0.5, 0.5, 0)", "least_direct_gap_eV": 2.74, "least_direct_gap_at": "near k = (0.5, 0.34, 0.27)", "band_gap_with_spin_orbit_eV": null, "sizes_of_the_largest_moments_within_atomic_spheres_μB": {"Pu": 4.41, "V": 1.53}}, "ground_state": {"method": "r²SCAN+U", "program": "dft", "energy_above_hull_meV_per_atom": 68, "band_gap_eV": 0.53, "band_gap_with_spin_orbit_eV": 0.18, "magnetic_order": "ferromagnetic", "kind_of_order_is_decided_in_this_method": false}, "notes_on_the_results": {"notes": ["Both edges belong to the majority spin.", "The remaining notes are on the crystal's structure and ground state.", "The crystal's relaxation moved far from the starting structure.", "The crystal's relaxation began in space group Fm-3m with 8 atoms in the primitive cell, and didn't keep that symmetry.", "The ground state's moments on plutonium are the spins alone, without the orbital moments that spin–orbit coupling brings. The real moments on plutonium, and their order, may be quite different, or they may vanish.", "The magnetic order is undecided, since an opposed order that is relaxed from the starting structure is too close to parallel spins to rank.", "A state with opposed spins, in a cell of another shape, lies about as low, and the real crystal may be in it."]}, "run_times": {"this_property": ["HSE06 single point with band energies, 2 runs (8 atoms, 75 k-points, bands at 8 k-points, spin-polarised): 3.4 to 6.1 min each on 16 vCPUs (Intel Xeon).", "PBEsol+U single point, 2 runs (8 atoms, 24 k-points, spin-polarised): 11 to 24 s each on 4 vCPUs (Intel Xeon).", "PBEsol+U search for the lowest filling of the orbitals (8 atoms, 24 k-points, spin-polarised, light settings): 43 s on 4 vCPUs (Intel Xeon).", "Together these used 2.6 vCPU-hours."]}}